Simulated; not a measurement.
{"material": "amorphous Mg₀.₆Si₀.₄O₁.₀₂N₀.₂₅ on GaN", "family": "amorphous insulators on GaN and silicon carbide", "design": {"channel": "GaN", "host": "Mg", "guest": "Si", "share": 0.4, "nitrogen": 0.2}, "what": "one periodic stack of amorphous Mg₀.₆Si₀.₄O₁.₀₂N₀.₂₅ and GaN(0001), with two interfaces", "formula": "Ga120Mg36H18N138O66Si24", "method": "Quenched from the melt with the learned potential PET-MAD, and partly relaxed in r²SCAN with the channel's inner planes held. The barriers use this stack's line-up, HSE06 edges for the channel, and dielectric-dependent PBE0 edges for the vibrating glass. The channel is two mirrored halves, whose backs are capped with hydrogen and face each other across a gap.", "check_against_measurements": {"summary": "Barriers for holes were compared with 18 photoemission values from three groups, mostly of simple oxides on GaN. A change of insulator within one group's values was 0.63 eV off, against 1.03 eV for predicting no change, but among the metal oxides alone it was hardly better than predicting no change. Barriers for electrons failed the same check (1.6 eV off, no better than no change), and oxynitrides, the interface's own dipole and the other properties are unchecked.", "properties": {"barrier for holes": {"bar": "missed, with an error in a change of 0.63 eV, where 0.5 was allowed and predicting no change gives 1.03", "least_change_taken_as_resolved": "0.65 eV"}}, "failed": {"barrier for electrons": "an error in a change of 1.63 eV, against a bar of 0.50 and 1.60 for predicting no change"}}, "known_limit": "Against 12 measured cases on GaN and SiC, ten of this method's conduction edges were within about 0.8 eV, as often high as low. MgO's was about 3 eV too low, and that of an oxide of Al and Ti 1.5 eV too high. So a change in the barrier for electrons between insulators was no better than predicting none.", "caveats": ["By our own rule, a cell is partly crystallised if its cations' strongest Bragg peak is over half a perfect crystal's. Glassy ones have 0.15 to 0.4 of it, and some lie between.", "The hybrid's gaps of these glasses can miss those of real films by about 2 eV either way. Silica's is 9.9 eV against a measured 8.9 (Afanas'ev and Stesmans, 2000), and MgO's barriers on GaN are 2.3 eV for holes and 0.1 for electrons, against a measured 1.2 and 2.8 (Supardan and colleagues, 2019)."], "why_null": "On GaN, this method put the conduction edge about 3 eV too low for MgO, and 1.5 eV too high for an oxide of Al and Ti, so it gives no barrier for electrons for insulators like those.", "against_photoemission": "This very pair wasn't compared. In the check's MgO on GaN, the insulator's conduction edge over the channel's valence edge is 2.91 eV below one group's measured value, and the barrier for holes is 1.12 eV above one group's measured value. Nitrogen moves the valence edge, and this design may miss by another amount.", "quench_ps": 13.8, "partly_crystallised": false, "strongest_bragg_peak_of_the_cations": 0.23, "barriers_ev": {"electrons": null, "holes": 0.865}, "r2scan_gap_at_one_k_point_ev": 1.696, "largest_force_left_ev_angstrom": 0.047, "structure_from_learned_potential": {"lattice_angstrom": [[9.567, 5.524, 0.0], [-9.567, 5.524, 0.0], [0.0, 0.0, 47.033]], "sites_fractional": [["Ga", 0.0018, 0.4952, 0.5949], ["Ga", 0.1829, 0.8266, 0.5961], ["Ga", 0.0123, 0.0042, 0.5965], ["Ga", 0.1712, 0.3401, 0.5966], ["Ga", 0.3363, 0.6828, 0.5963], ["Ga", 0.3449, 0.167, 0.597], ["Ga", 0.4983, 0.4958, 0.5968], ["Ga", 0.6734, 0.8279, 0.5965], ["Ga", 0.4833, 0.9839, 0.5972], ["Ga", 0.6733, 0.3396, 0.5975], ["Ga", 0.8417, 0.6661, 0.5953], ["Ga", 0.8223, 0.1526, 0.597], ["N", 0.1662, 0.6592, 0.58], ["N", 0.3322, 0.9998, 0.5807], ["N", 0.1782, 0.1748, 0.5839], ["N", 0.3375, 0.5101, 0.5843], ["N", 0.5135, 0.8352, 0.5823], ["N", 0.5058, 0.3362, 0.583], ["N", 0.6692, 0.661, 0.584], ["N", 0.8387, 0.9945, 0.5832], ["N", 0.6579, 0.161, 0.5857], ["N", 0.8351, 0.4985, 0.5812], ["N", 0.012, 0.8342, 0.5843], ["N", 0.9949, 0.3204, 0.5837], ["Ga", 0.1663, 0.6659, 0.54], ["Ga", 0.333, 0.0001, 0.5404], ["Ga", 0.1688, 0.168, 0.5419], ["Ga", 0.3339, 0.502, 0.5418], ["Ga", 0.5018, 0.8337, 0.541], ["Ga", 0.5009, 0.3335, 0.5415], ["Ga", 0.6667, 0.6659, 0.5416], ["Ga", 0.8339, 0.9992, 0.5415], ["Ga", 0.6649, 0.166, 0.5423], ["Ga", 0.8332, 0.4996, 0.5407], ["Ga", 0.0024, 0.8336, 0.5418], ["Ga", 0.9993, 0.3314, 0.5417], ["N", 0.0, 0.5, 0.5277], ["N", 0.1667, 0.8333, 0.5277], ["N", 0.0, 0.0, 0.5277], ["N", 0.1667, 0.3333, 0.5277], ["N", 0.3333, 0.6667, 0.5277], ["N", 0.3333, 0.1667, 0.5277], ["N", 0.5, 0.5, 0.5277], ["N", 0.6667, 0.8333, 0.5277], ["N", 0.5, 0.0, 0.5277], ["N", 0.6667, 0.3333, 0.5277], ["N", 0.8333, 0.6667, 0.5277], ["N", 0.8333, 0.1667, 0.5277], ["Ga", 0.0, 0.5, 0.4861], ["Ga", 0.1667, 0.8333, 0.4861], ["Ga", 0.0, 0.0, 0.4861], ["Ga", 0.1667, 0.3333, 0.4861], ["Ga", 0.3333, 0.6667, 0.4861], ["Ga", 0.3333, 0.1667, 0.4861], ["Ga", 0.5, 0.5, 0.4861], ["Ga", 0.6667, 0.8333, 0.4861], ["Ga", 0.5, 0.0, 0.4861], ["Ga", 0.6667, 0.3333, 0.4861], ["Ga", 0.8333, 0.6667, 0.4861], ["Ga", 0.8333, 0.1667, 0.4861], ["N", 0.1667, 0.6667, 0.4725], ["N", 0.3333, 1.0, 0.4725], ["N", 0.1667, 0.1667, 0.4725], ["N", 0.3333, 0.5, 0.4725], ["N", 0.5, 0.8333, 0.4725], ["N", 0.5, 0.3333, 0.4725], ["N", 0.6667, 0.6667, 0.4725], ["N", 0.8333, 1.0, 0.4725], ["N", 0.6667, 0.1667, 0.4725], ["N", 0.8333, 0.5, 0.4725], ["N", 0.0, 0.8333, 0.4725], ["N", 1.0, 0.3333, 0.4725], ["Ga", 0.1667, 0.6667, 0.4309], ["Ga", 0.3333, 1.0, 0.4309], ["Ga", 0.1667, 0.1667, 0.4309], ["Ga", 0.3333, 0.5, 0.4309], ["Ga", 0.5, 0.8333, 0.4309], ["Ga", 0.5, 0.3333, 0.4309], ["Ga", 0.6667, 0.6667, 0.4309], ["Ga", 0.8333, 1.0, 0.4309], ["Ga", 0.6667, 0.1667, 0.4309], ["Ga", 0.8333, 0.5, 0.4309], ["Ga", 0.0, 0.8333, 0.4309], ["Ga", 1.0, 0.3333, 0.4309], ["N", 0.0, 0.5, 0.4173], ["N", 0.1667, 0.8333, 0.4173], ["N", 0.0, 0.0, 0.4173], ["N", 0.1667, 0.3333, 0.4173], ["N", 0.3333, 0.6667, 0.4173], ["N", 0.3333, 0.1667, 0.4173], ["N", 0.5, 0.5, 0.4173], ["N", 0.6667, 0.8333, 0.4173], ["N", 0.5, 0.0, 0.4173], ["N", 0.6667, 0.3333, 0.4173], ["N", 0.8333, 0.6667, 0.4173], ["N", 0.8333, 0.1667, 0.4173], ["Ga", 0.0, 0.5, 0.3757], ["Ga", 0.1667, 0.8333, 0.3757], ["Ga", 0.0, 0.0, 0.3757], ["Ga", 0.1667, 0.3333, 0.3757], ["Ga", 0.3333, 0.6667, 0.3757], ["Ga", 0.3333, 0.1667, 0.3757], ["Ga", 0.5, 0.5, 0.3757], ["Ga", 0.6667, 0.8333, 0.3757], ["Ga", 0.5, 0.0, 0.3757], ["Ga", 0.6667, 0.3333, 0.3757], ["Ga", 0.8333, 0.6667, 0.3757], ["Ga", 0.8333, 0.1667, 0.3757], ["N", 0.1667, 0.6667, 0.3621], ["N", 0.3333, 1.0, 0.3621], ["N", 0.1667, 0.1667, 0.3621], ["N", 0.3333, 0.5, 0.3621], ["N", 0.5, 0.8333, 0.3621], ["N", 0.5, 0.3333, 0.3621], ["N", 0.6667, 0.6667, 0.3621], ["N", 0.8333, 1.0, 0.3621], ["N", 0.6667, 0.1667, 0.3621], ["N", 0.8333, 0.5, 0.3621], ["N", 0.0, 0.8333, 0.3621], ["N", 1.0, 0.3333, 0.3621], ["H", 0.3333, 1.0, 0.3404], ["H", 0.1667, 0.1667, 0.3404], ["H", 0.3333, 0.5, 0.3404], ["H", 0.5, 0.8333, 0.3404], ["H", 0.6667, 0.6667, 0.3404], ["H", 0.6667, 0.1667, 0.3404], ["H", 0.8333, 0.5, 0.3404], ["H", 0.0, 0.8333, 0.3404], ["H", 1.0, 0.3333, 0.3404], ["Ga", 0.9907, 0.4995, 0.9983], ["Ga", 0.1743, 0.8357, 0.0005], ["Ga", 0.0095, 0.9976, 0.9935], ["Ga", 0.1583, 0.3358, 0.9989], ["Ga", 0.3282, 0.6674, 0.0042], ["Ga", 0.3318, 0.1688, 0.0002], ["Ga", 0.4897, 0.4953, 0.0056], ["Ga", 0.6545, 0.82, 0.9974], ["Ga", 0.5064, 0.0018, 0.9996], ["Ga", 0.6622, 0.3304, 0.0038], ["Ga", 0.8272, 0.6641, 0.9999], ["Ga", 0.8327, 0.1678, 0.9984], ["N", 0.1581, 0.6635, 0.0145], ["N", 0.3379, 0.0042, 0.014], ["N", 0.162, 0.167, 0.0122], ["N", 0.3237, 0.4985, 0.0155], ["N", 0.501, 0.8312, 0.0148], ["N", 0.4954, 0.3301, 0.0163], ["N", 0.6629, 0.6635, 0.0141], ["N", 0.8322, 0.9928, 0.0077], ["N", 0.6689, 0.1663, 0.0143], ["N", 0.828, 0.5009, 0.0141], ["N", 0.9998, 0.831, 0.0115], ["N", 0.993, 0.3338, 0.014], ["Ga", 0.1643, 0.6659, 0.0556], ["Ga", 0.3345, 0.0009, 0.0552], ["Ga", 0.1656, 0.1665, 0.0541], ["Ga", 0.3305, 0.4991, 0.0564], ["Ga", 0.5012, 0.8336, 0.0557], ["Ga", 0.4988, 0.3316, 0.0568], ["Ga", 0.6672, 0.6674, 0.0557], ["Ga", 0.834, 0.999, 0.053], ["Ga", 0.6672, 0.1658, 0.0555], ["Ga", 0.8338, 0.5009, 0.0554], ["Ga", 0.0004, 0.834, 0.0541], ["Ga", 0.9992, 0.3337, 0.0549], ["N", 0.0, 0.5, 0.0688], ["N", 0.1667, 0.8333, 0.0688], ["N", 0.0, 0.0, 0.0688], ["N", 0.1667, 0.3333, 0.0688], ["N", 0.3333, 0.6667, 0.0688], ["N", 0.3333, 0.1667, 0.0688], ["N", 0.5, 0.5, 0.0688], ["N", 0.6667, 0.8333, 0.0688], ["N", 0.5, 0.0, 0.0688], ["N", 0.6667, 0.3333, 0.0688], ["N", 0.8333, 0.6667, 0.0688], ["N", 0.8333, 0.1667, 0.0688], ["Ga", 0.0, 0.5, 0.1104], ["Ga", 0.1667, 0.8333, 0.1104], ["Ga", 0.0, 0.0, 0.1104], ["Ga", 0.1667, 0.3333, 0.1104], ["Ga", 0.3333, 0.6667, 0.1104], ["Ga", 0.3333, 0.1667, 0.1104], ["Ga", 0.5, 0.5, 0.1104], ["Ga", 0.6667, 0.8333, 0.1104], ["Ga", 0.5, 0.0, 0.1104], ["Ga", 0.6667, 0.3333, 0.1104], ["Ga", 0.8333, 0.6667, 0.1104], ["Ga", 0.8333, 0.1667, 0.1104], ["N", 0.1667, 0.6667, 0.1241], ["N", 0.3333, 1.0, 0.1241], ["N", 0.1667, 0.1667, 0.1241], ["N", 0.3333, 0.5, 0.1241], ["N", 0.5, 0.8333, 0.1241], ["N", 0.5, 0.3333, 0.1241], ["N", 0.6667, 0.6667, 0.1241], ["N", 0.8333, 1.0, 0.1241], ["N", 0.6667, 0.1667, 0.1241], ["N", 0.8333, 0.5, 0.1241], ["N", 0.0, 0.8333, 0.1241], ["N", 1.0, 0.3333, 0.1241], ["Ga", 0.1667, 0.6667, 0.1657], ["Ga", 0.3333, 1.0, 0.1657], ["Ga", 0.1667, 0.1667, 0.1657], ["Ga", 0.3333, 0.5, 0.1657], ["Ga", 0.5, 0.8333, 0.1657], ["Ga", 0.5, 0.3333, 0.1657], ["Ga", 0.6667, 0.6667, 0.1657], ["Ga", 0.8333, 1.0, 0.1657], ["Ga", 0.6667, 0.1667, 0.1657], ["Ga", 0.8333, 0.5, 0.1657], ["Ga", 0.0, 0.8333, 0.1657], ["Ga", 1.0, 0.3333, 0.1657], ["N", 0.0, 0.5, 0.1793], ["N", 0.1667, 0.8333, 0.1793], ["N", 0.0, 0.0, 0.1793], ["N", 0.1667, 0.3333, 0.1793], ["N", 0.3333, 0.6667, 0.1793], ["N", 0.3333, 0.1667, 0.1793], ["N", 0.5, 0.5, 0.1793], ["N", 0.6667, 0.8333, 0.1793], ["N", 0.5, 0.0, 0.1793], ["N", 0.6667, 0.3333, 0.1793], ["N", 0.8333, 0.6667, 0.1793], ["N", 0.8333, 0.1667, 0.1793], ["Ga", 0.0, 0.5, 0.2209], ["Ga", 0.1667, 0.8333, 0.2209], ["Ga", 0.0, 0.0, 0.2209], ["Ga", 0.1667, 0.3333, 0.2209], ["Ga", 0.3333, 0.6667, 0.2209], ["Ga", 0.3333, 0.1667, 0.2209], ["Ga", 0.5, 0.5, 0.2209], ["Ga", 0.6667, 0.8333, 0.2209], ["Ga", 0.5, 0.0, 0.2209], ["Ga", 0.6667, 0.3333, 0.2209], ["Ga", 0.8333, 0.6667, 0.2209], ["Ga", 0.8333, 0.1667, 0.2209], ["N", 0.1667, 0.6667, 0.2345], ["N", 0.3333, 1.0, 0.2345], ["N", 0.1667, 0.1667, 0.2345], ["N", 0.3333, 0.5, 0.2345], ["N", 0.5, 0.8333, 0.2345], ["N", 0.5, 0.3333, 0.2345], ["N", 0.6667, 0.6667, 0.2345], ["N", 0.8333, 1.0, 0.2345], ["N", 0.6667, 0.1667, 0.2345], ["N", 0.8333, 0.5, 0.2345], ["N", 0.0, 0.8333, 0.2345], ["N", 1.0, 0.3333, 0.2345], ["H", 0.3333, 1.0, 0.2562], ["H", 0.1667, 0.1667, 0.2562], ["H", 0.3333, 0.5, 0.2562], ["H", 0.5, 0.8333, 0.2562], ["H", 0.6667, 0.6667, 0.2562], ["H", 0.6667, 0.1667, 0.2562], ["H", 0.8333, 0.5, 0.2562], ["H", 0.0, 0.8333, 0.2562], ["H", 1.0, 0.3333, 0.2562], ["O", 0.2982, 0.1633, 0.7486], ["Mg", 0.8213, 0.8699, 0.7779], ["Mg", 0.5832, 0.8241, 0.9236], ["O", 0.1757, 0.2155, 0.8978], ["Mg", 0.6726, 0.1181, 0.9341], ["Mg", 0.7593, 0.4177, 0.933], ["Mg", 0.1926, 0.3579, 0.8202], ["O", 0.5056, 0.313, 0.701], ["N", 0.4698, 0.1698, 0.8078], ["N", 0.1139, 0.208, 0.7257], ["N", 0.9639, 0.4939, 0.9576], ["N", 0.2201, 0.855, 0.96], ["Si", 0.627, 0.2918, 0.7158], ["O", 0.4557, 0.8355, 0.7971], ["O", 0.0026, 0.3263, 0.8112], ["O", 0.2623, 0.2432, 0.6712], ["Mg", 0.2107, 0.0474, 0.6585], ["O", 0.9695, 0.7496, 0.9108], ["Si", 0.3699, 0.5905, 0.8726], ["O", 0.7239, 0.0064, 0.9096], ["Si", 0.953, 0.4376, 0.8024], ["Si", 0.4929, 0.3441, 0.9529], ["Mg", 0.8609, 0.1387, 0.8247], ["Mg", 0.5413, 0.2525, 0.6606], ["N", 0.776, 0.3711, 0.7963], ["O", 0.4629, 0.2692, 0.8724], ["Mg", 0.082, 0.5006, 0.67], ["Mg", 0.1841, 0.6464, 0.8463], ["Mg", 0.0715, 0.3251, 0.8816], ["Si", 0.0739, 0.0669, 0.8133], ["Si", 0.1375, 0.1264, 0.754], ["N", 0.9978, 0.5094, 0.6329], ["O", 0.3904, 0.7399, 0.8622], ["O", 0.9006, 0.7099, 0.8558], ["O", 0.606, 0.7247, 0.9585], ["O", 0.6535, 0.2484, 0.9063], ["Mg", 0.7904, 0.5009, 0.8386], ["Si", 0.6985, 0.9497, 0.6567], ["O", 0.7805, 0.0913, 0.6356], ["O", 0.139, 0.4807, 0.7193], ["O", 0.7016, 0.901, 0.8571], ["O", 0.7501, 0.457, 0.7268], ["Mg", 0.3151, 0.2601, 0.7112], ["Si", 0.5695, 0.2059, 0.876], ["O", 0.049, 0.5367, 0.7762], ["O", 0.5907, 0.2014, 0.7448], ["N", 0.0056, 0.9528, 0.7516], ["O", 0.2838, 0.0038, 0.9137], ["O", 0.5013, 0.0412, 0.8673], ["Mg", 0.1207, 0.7902, 0.6931], ["O", 0.6805, 0.1029, 0.811], ["N", 0.8861, 0.2631, 0.7344], ["Si", 0.5306, 0.7944, 0.7724], ["Si", 0.8427, 0.604, 0.7056], ["Mg", 0.5905, 0.616, 0.6658], ["O", 0.6787, 0.8072, 0.639], ["Si", 0.6415, 0.228, 0.8145], ["Si", 0.6724, 0.6396, 0.9395], ["O", 0.393, 0.4269, 0.813], ["Si", 0.0314, 0.7821, 0.879], ["Mg", 0.323, 0.5243, 0.9465], ["Mg", 0.2456, 0.715, 0.7783], ["O", 0.5044, 0.5746, 0.8648], ["Mg", 0.4569, 0.4216, 0.8928], ["O", 0.7158, 0.7449, 0.9119], ["Mg", 0.0283, 0.7525, 0.817], ["N", 0.0658, 0.9974, 0.9531], ["O", 0.3854, 0.1493, 0.6339], ["N", 0.3422, 0.1826, 0.9574], ["O", 0.1223, 0.9507, 0.8711], ["Mg", 0.3324, 0.6194, 0.7109], ["O", 0.6665, 0.2266, 0.689], ["O", 0.8447, 0.2125, 0.959], ["O", 0.3867, 0.5151, 0.6825], ["O", 0.1389, 0.1852, 0.787], ["Si", 0.8683, 0.5264, 0.6465], ["O", 0.0269, 0.0168, 0.6354], ["O", 0.4692, 0.4663, 0.6373], ["Si", 0.1059, 0.088, 0.8747], ["O", 0.9058, 0.7205, 0.7816], ["O", 0.2682, 0.6962, 0.6788], ["O", 0.6707, 0.5724, 0.8239], ["O", 0.437, 0.4438, 0.9679], ["N", 0.9227, 0.5592, 0.6809], ["O", 0.9821, 0.5423, 0.83], ["O", 0.3479, 0.53, 0.9054], ["Mg", 0.7681, 0.5185, 0.7699], ["O", 0.938, 0.9955, 0.8875], ["Mg", 0.9774, 0.4882, 0.7367], ["O", 0.5348, 0.9077, 0.665], ["O", 0.3283, 0.6847, 0.9649], ["O", 0.3972, 0.8118, 0.918], ["Mg", 0.7035, 0.7146, 0.8575], ["O", 0.8491, 0.6634, 0.6354], ["O", 0.2172, 0.4799, 0.856], ["O", 0.4052, 0.7088, 0.7492], ["N", 0.1377, 0.3544, 0.959], ["O", 0.1262, 0.9575, 0.8106], ["O", 0.3013, 0.9375, 0.6742], ["O", 0.1879, 0.3705, 0.6369], ["Mg", 0.303, 0.9645, 0.8001], ["Si", 0.0397, 0.306, 0.7185], ["Mg", 0.9575, 0.9874, 0.7106], ["O", 0.6256, 0.3285, 0.9651], ["O", 0.7482, 0.6652, 0.6918], ["Mg", 0.8006, 0.1697, 0.6954], ["O", 0.8105, 0.662, 0.9585], ["O", 0.8861, 0.1732, 0.8652], ["O", 0.5709, 0.4558, 0.7731], ["O", 0.6807, 0.9264, 0.7621], ["Si", 0.3693, 0.84, 0.9506], ["N", 0.5242, 0.9755, 0.961], ["Si", 0.3617, 0.8437, 0.6603], ["Mg", 0.3353, 0.8929, 0.8884], ["O", 0.5874, 0.6924, 0.7877], ["O", 0.1895, 0.8499, 0.764], ["N", 0.5884, 0.4685, 0.9264], ["Si", 0.2309, 0.0079, 0.9448], ["Si", 0.3219, 0.3958, 0.6567], ["Si", 0.9915, 0.3593, 0.9468], ["N", 0.1479, 0.1729, 0.8425], ["Mg", 0.3808, 0.2539, 0.834], ["Mg", 0.8903, 0.8402, 0.6589], ["Mg", 0.9936, 0.1573, 0.6556], ["Mg", 0.5309, 0.9095, 0.8378], ["Si", 0.8032, 0.0213, 0.8799], ["O", 0.7059, 0.3904, 0.6373], ["O", 0.9051, 0.9959, 0.8111], ["O", 0.0039, 0.2958, 0.683], ["Si", 0.03, 0.8103, 0.756], ["O", 0.6824, 0.2938, 0.8488], ["O", 0.1446, 0.7327, 0.8775], ["N", 0.8161, 0.9925, 0.6828], ["Si", 0.5478, 0.5333, 0.8002], ["N", 0.9796, 0.6938, 0.7286], ["O", 0.2167, 0.7764, 0.8166], ["O", 0.0514, 0.9191, 0.6849], ["Mg", 0.035, 0.69, 0.943], ["Mg", 0.4724, 0.2489, 0.7689], ["Mg", 0.9144, 0.8825, 0.9237], ["O", 0.9845, 0.3556, 0.9129], ["Mg", 0.1596, 0.203, 0.94], ["Mg", 0.7255, 0.1375, 0.761], ["N", 0.336, 0.8274, 0.6237]]}, "structure_after_r2scan": {"lattice_angstrom": [[9.567, 5.524, 0.0], [-9.567, 5.524, 0.0], [0.0, 0.0, 47.033]], "sites_fractional": [["Ga", 0.0022, 0.4955, 0.5953], ["Ga", 0.1829, 0.8269, 0.5963], ["Ga", 0.0119, 0.0043, 0.5965], ["Ga", 0.1711, 0.3395, 0.5966], ["Ga", 0.336, 0.6832, 0.5967], ["Ga", 0.3452, 0.1668, 0.5968], ["Ga", 0.498, 0.4962, 0.5968], ["Ga", 0.6731, 0.8283, 0.5966], ["Ga", 0.4831, 0.9842, 0.5975], ["Ga", 0.6732, 0.3402, 0.5976], ["Ga", 0.8415, 0.6662, 0.5954], ["Ga", 0.8228, 0.1531, 0.5969], ["N", 0.1665, 0.6597, 0.5801], ["N", 0.3325, 0.9994, 0.5806], ["N", 0.1784, 0.1746, 0.5838], ["N", 0.3372, 0.51, 0.5843], ["N", 0.513, 0.8354, 0.5823], ["N", 0.5061, 0.3369, 0.583], ["N", 0.6691, 0.6615, 0.584], ["N", 0.8382, 0.9945, 0.583], ["N", 0.6583, 0.1617, 0.5857], ["N", 0.8354, 0.499, 0.5813], ["N", 0.0116, 0.8344, 0.5843], ["N", 0.9953, 0.3208, 0.5837], ["Ga", 0.1664, 0.6661, 0.5401], ["Ga", 0.333, 0.0, 0.5405], ["Ga", 0.1688, 0.1681, 0.542], ["Ga", 0.3339, 0.5022, 0.5419], ["Ga", 0.5018, 0.8338, 0.5412], ["Ga", 0.501, 0.3336, 0.5416], ["Ga", 0.6667, 0.6659, 0.5417], ["Ga", 0.8339, 0.9992, 0.5415], ["Ga", 0.6646, 0.1659, 0.5425], ["Ga", 0.8333, 0.4996, 0.5408], ["Ga", 0.0026, 0.8337, 0.542], ["Ga", 0.9993, 0.3314, 0.5418], ["N", 0.0, 0.5, 0.5277], ["N", 0.1667, 0.8333, 0.5277], ["N", 0.0, 0.0, 0.5277], ["N", 0.1667, 0.3333, 0.5277], ["N", 0.3333, 0.6667, 0.5277], ["N", 0.3333, 0.1667, 0.5277], ["N", 0.5, 0.5, 0.5277], ["N", 0.6667, 0.8333, 0.5277], ["N", 0.5, 0.0, 0.5277], ["N", 0.6667, 0.3333, 0.5277], ["N", 0.8333, 0.6667, 0.5277], ["N", 0.8333, 0.1667, 0.5277], ["Ga", 0.0, 0.5, 0.4861], ["Ga", 0.1667, 0.8333, 0.4861], ["Ga", 0.0, 0.0, 0.4861], ["Ga", 0.1667, 0.3333, 0.4861], ["Ga", 0.3333, 0.6667, 0.4861], ["Ga", 0.3333, 0.1667, 0.4861], ["Ga", 0.5, 0.5, 0.4861], ["Ga", 0.6667, 0.8333, 0.4861], ["Ga", 0.5, 0.0, 0.4861], ["Ga", 0.6667, 0.3333, 0.4861], ["Ga", 0.8333, 0.6667, 0.4861], ["Ga", 0.8333, 0.1667, 0.4861], ["N", 0.1667, 0.6667, 0.4725], ["N", 0.3333, 1.0, 0.4725], ["N", 0.1667, 0.1667, 0.4725], ["N", 0.3333, 0.5, 0.4725], ["N", 0.5, 0.8333, 0.4725], ["N", 0.5, 0.3333, 0.4725], ["N", 0.6667, 0.6667, 0.4725], ["N", 0.8333, 1.0, 0.4725], ["N", 0.6667, 0.1667, 0.4725], ["N", 0.8333, 0.5, 0.4725], ["N", 0.0, 0.8333, 0.4725], ["N", 1.0, 0.3333, 0.4725], ["Ga", 0.1667, 0.6667, 0.4309], ["Ga", 0.3333, 1.0, 0.4309], ["Ga", 0.1667, 0.1667, 0.4309], ["Ga", 0.3333, 0.5, 0.4309], ["Ga", 0.5, 0.8333, 0.4309], ["Ga", 0.5, 0.3333, 0.4309], ["Ga", 0.6667, 0.6667, 0.4309], ["Ga", 0.8333, 1.0, 0.4309], ["Ga", 0.6667, 0.1667, 0.4309], ["Ga", 0.8333, 0.5, 0.4309], ["Ga", 0.0, 0.8333, 0.4309], ["Ga", 1.0, 0.3333, 0.4309], ["N", 0.0, 0.5, 0.4173], ["N", 0.1667, 0.8333, 0.4173], ["N", 0.0, 0.0, 0.4173], ["N", 0.1667, 0.3333, 0.4173], ["N", 0.3333, 0.6667, 0.4173], ["N", 0.3333, 0.1667, 0.4173], ["N", 0.5, 0.5, 0.4173], ["N", 0.6667, 0.8333, 0.4173], ["N", 0.5, 0.0, 0.4173], ["N", 0.6667, 0.3333, 0.4173], ["N", 0.8333, 0.6667, 0.4173], ["N", 0.8333, 0.1667, 0.4173], ["Ga", 0.0, 0.5, 0.3757], ["Ga", 0.1667, 0.8333, 0.3757], ["Ga", 0.0, 0.0, 0.3757], ["Ga", 0.1667, 0.3333, 0.3757], ["Ga", 0.3333, 0.6667, 0.3757], ["Ga", 0.3333, 0.1667, 0.3757], ["Ga", 0.5, 0.5, 0.3757], ["Ga", 0.6667, 0.8333, 0.3757], ["Ga", 0.5, 0.0, 0.3757], ["Ga", 0.6667, 0.3333, 0.3757], ["Ga", 0.8333, 0.6667, 0.3757], ["Ga", 0.8333, 0.1667, 0.3757], ["N", 0.1667, 0.6667, 0.3621], ["N", 0.3333, 1.0, 0.3621], ["N", 0.1667, 0.1667, 0.3621], ["N", 0.3333, 0.5, 0.3621], ["N", 0.5, 0.8333, 0.3621], ["N", 0.5, 0.3333, 0.3621], ["N", 0.6667, 0.6667, 0.3621], ["N", 0.8333, 1.0, 0.3621], ["N", 0.6667, 0.1667, 0.3621], ["N", 0.8333, 0.5, 0.3621], ["N", 0.0, 0.8333, 0.3621], ["N", 1.0, 0.3333, 0.3621], ["H", 0.3333, 1.0, 0.3404], ["H", 0.1667, 0.1667, 0.3404], ["H", 0.3333, 0.5, 0.3404], ["H", 0.5, 0.8333, 0.3404], ["H", 0.6667, 0.6667, 0.3404], ["H", 0.6667, 0.1667, 0.3404], ["H", 0.8333, 0.5, 0.3404], ["H", 0.0, 0.8333, 0.3404], ["H", 1.0, 0.3333, 0.3404], ["Ga", 0.9905, 0.5023, 0.9983], ["Ga", 0.1738, 0.838, 0.0003], ["Ga", 0.0092, 0.0002, 0.9934], ["Ga", 0.1579, 0.3382, 0.9986], ["Ga", 0.3282, 0.6702, 0.0039], ["Ga", 0.3317, 0.1714, 0.9998], ["Ga", 0.4899, 0.4976, 0.0053], ["Ga", 0.6539, 0.8222, 0.9974], ["Ga", 0.506, 0.0042, 0.9995], ["Ga", 0.662, 0.3328, 0.0037], ["Ga", 0.8272, 0.6669, 0.0], ["Ga", 0.8324, 0.1706, 0.998], ["N", 0.1585, 0.6662, 0.0144], ["N", 0.3373, 0.0068, 0.0139], ["N", 0.1623, 0.1696, 0.0121], ["N", 0.3241, 0.5011, 0.0152], ["N", 0.5007, 0.8335, 0.0148], ["N", 0.4949, 0.3321, 0.0161], ["N", 0.6625, 0.6654, 0.0142], ["N", 0.8319, 0.9957, 0.0076], ["N", 0.6691, 0.1689, 0.0142], ["N", 0.8275, 0.5031, 0.0142], ["N", 0.9999, 0.8336, 0.0116], ["N", 0.9929, 0.3361, 0.0138], ["Ga", 0.1644, 0.6662, 0.0555], ["Ga", 0.3345, 0.0014, 0.055], ["Ga", 0.1655, 0.1669, 0.054], ["Ga", 0.3305, 0.4994, 0.0561], ["Ga", 0.5012, 0.8339, 0.0556], ["Ga", 0.4987, 0.3318, 0.0566], ["Ga", 0.6672, 0.6676, 0.0556], ["Ga", 0.8339, 0.9993, 0.0529], ["Ga", 0.6673, 0.1661, 0.0553], ["Ga", 0.8337, 0.5011, 0.0554], ["Ga", 0.0004, 0.8343, 0.054], ["Ga", 0.9991, 0.3339, 0.0547], ["N", 0.0, 0.5, 0.0688], ["N", 0.1667, 0.8333, 0.0688], ["N", 0.0, 0.0, 0.0688], ["N", 0.1667, 0.3333, 0.0688], ["N", 0.3333, 0.6667, 0.0688], ["N", 0.3333, 0.1667, 0.0688], ["N", 0.5, 0.5, 0.0688], ["N", 0.6667, 0.8333, 0.0688], ["N", 0.5, 0.0, 0.0688], ["N", 0.6667, 0.3333, 0.0688], ["N", 0.8333, 0.6667, 0.0688], ["N", 0.8333, 0.1667, 0.0688], ["Ga", 0.0, 0.5, 0.1104], ["Ga", 0.1667, 0.8333, 0.1104], ["Ga", 0.0, 0.0, 0.1104], ["Ga", 0.1667, 0.3333, 0.1104], ["Ga", 0.3333, 0.6667, 0.1104], ["Ga", 0.3333, 0.1667, 0.1104], ["Ga", 0.5, 0.5, 0.1104], ["Ga", 0.6667, 0.8333, 0.1104], ["Ga", 0.5, 0.0, 0.1104], ["Ga", 0.6667, 0.3333, 0.1104], ["Ga", 0.8333, 0.6667, 0.1104], ["Ga", 0.8333, 0.1667, 0.1104], ["N", 0.1667, 0.6667, 0.1241], ["N", 0.3333, 1.0, 0.1241], ["N", 0.1667, 0.1667, 0.1241], ["N", 0.3333, 0.5, 0.1241], ["N", 0.5, 0.8333, 0.1241], ["N", 0.5, 0.3333, 0.1241], ["N", 0.6667, 0.6667, 0.1241], ["N", 0.8333, 1.0, 0.1241], ["N", 0.6667, 0.1667, 0.1241], ["N", 0.8333, 0.5, 0.1241], ["N", 0.0, 0.8333, 0.1241], ["N", 1.0, 0.3333, 0.1241], ["Ga", 0.1667, 0.6667, 0.1657], ["Ga", 0.3333, 1.0, 0.1657], ["Ga", 0.1667, 0.1667, 0.1657], ["Ga", 0.3333, 0.5, 0.1657], ["Ga", 0.5, 0.8333, 0.1657], ["Ga", 0.5, 0.3333, 0.1657], ["Ga", 0.6667, 0.6667, 0.1657], ["Ga", 0.8333, 1.0, 0.1657], ["Ga", 0.6667, 0.1667, 0.1657], ["Ga", 0.8333, 0.5, 0.1657], ["Ga", 0.0, 0.8333, 0.1657], ["Ga", 1.0, 0.3333, 0.1657], ["N", 0.0, 0.5, 0.1793], ["N", 0.1667, 0.8333, 0.1793], ["N", 0.0, 0.0, 0.1793], ["N", 0.1667, 0.3333, 0.1793], ["N", 0.3333, 0.6667, 0.1793], ["N", 0.3333, 0.1667, 0.1793], ["N", 0.5, 0.5, 0.1793], ["N", 0.6667, 0.8333, 0.1793], ["N", 0.5, 0.0, 0.1793], ["N", 0.6667, 0.3333, 0.1793], ["N", 0.8333, 0.6667, 0.1793], ["N", 0.8333, 0.1667, 0.1793], ["Ga", 0.0, 0.5, 0.2209], ["Ga", 0.1667, 0.8333, 0.2209], ["Ga", 0.0, 0.0, 0.2209], ["Ga", 0.1667, 0.3333, 0.2209], ["Ga", 0.3333, 0.6667, 0.2209], ["Ga", 0.3333, 0.1667, 0.2209], ["Ga", 0.5, 0.5, 0.2209], ["Ga", 0.6667, 0.8333, 0.2209], ["Ga", 0.5, 0.0, 0.2209], ["Ga", 0.6667, 0.3333, 0.2209], ["Ga", 0.8333, 0.6667, 0.2209], ["Ga", 0.8333, 0.1667, 0.2209], ["N", 0.1667, 0.6667, 0.2345], ["N", 0.3333, 1.0, 0.2345], ["N", 0.1667, 0.1667, 0.2345], ["N", 0.3333, 0.5, 0.2345], ["N", 0.5, 0.8333, 0.2345], ["N", 0.5, 0.3333, 0.2345], ["N", 0.6667, 0.6667, 0.2345], ["N", 0.8333, 1.0, 0.2345], ["N", 0.6667, 0.1667, 0.2345], ["N", 0.8333, 0.5, 0.2345], ["N", 0.0, 0.8333, 0.2345], ["N", 1.0, 0.3333, 0.2345], ["H", 0.3333, 1.0, 0.2562], ["H", 0.1667, 0.1667, 0.2562], ["H", 0.3333, 0.5, 0.2562], ["H", 0.5, 0.8333, 0.2562], ["H", 0.6667, 0.6667, 0.2562], ["H", 0.6667, 0.1667, 0.2562], ["H", 0.8333, 0.5, 0.2562], ["H", 0.0, 0.8333, 0.2562], ["H", 1.0, 0.3333, 0.2562], ["O", 0.2996, 0.1691, 0.7482], ["Mg", 0.8228, 0.8782, 0.777], ["Mg", 0.5764, 0.821, 0.9223], ["O", 0.1636, 0.2185, 0.8975], ["Mg", 0.6693, 0.1198, 0.9337], ["Mg", 0.7602, 0.42, 0.933], ["Mg", 0.192, 0.3666, 0.8197], ["O", 0.5088, 0.3188, 0.7008], ["N", 0.4706, 0.1794, 0.8075], ["N", 0.1173, 0.2156, 0.7252], ["N", 0.9628, 0.4981, 0.9577], ["N", 0.2183, 0.8589, 0.9598], ["Si", 0.6292, 0.2961, 0.7159], ["O", 0.4565, 0.8423, 0.7964], ["O", 0.0016, 0.3335, 0.8115], ["O", 0.2657, 0.2444, 0.6711], ["Mg", 0.2122, 0.0494, 0.6584], ["O", 0.9664, 0.7552, 0.9105], ["Si", 0.3727, 0.6004, 0.8722], ["O", 0.7174, 0.0064, 0.9089], ["Si", 0.9539, 0.4461, 0.8026], ["Si", 0.4935, 0.3475, 0.9525], ["Mg", 0.8589, 0.1443, 0.8241], ["Mg", 0.5419, 0.2524, 0.6609], ["N", 0.7775, 0.3826, 0.7965], ["O", 0.4654, 0.2805, 0.8722], ["Mg", 0.0775, 0.5021, 0.6714], ["Mg", 0.1847, 0.6547, 0.8463], ["Mg", 0.0646, 0.3294, 0.8809], ["Si", 0.0737, 0.0747, 0.8126], ["Si", 0.139, 0.1328, 0.7536], ["N", 0.9987, 0.5104, 0.6333], ["O", 0.3896, 0.7486, 0.8621], ["O", 0.8987, 0.7175, 0.8551], ["O", 0.6063, 0.7292, 0.9588], ["O", 0.652, 0.2523, 0.906], ["Mg", 0.7913, 0.5087, 0.8378], ["Si", 0.7002, 0.9513, 0.6566], ["O", 0.7812, 0.0918, 0.6352], ["O", 0.135, 0.4846, 0.7187], ["O", 0.6972, 0.9079, 0.8556], ["O", 0.7516, 0.4607, 0.727], ["Mg", 0.319, 0.2689, 0.7113], ["Si", 0.5693, 0.2134, 0.8755], ["O", 0.0515, 0.5435, 0.7764], ["O", 0.5906, 0.2056, 0.7448], ["N", 0.008, 0.9595, 0.751], ["O", 0.2789, 0.0077, 0.9134], ["O", 0.4981, 0.0486, 0.8668], ["Mg", 0.1259, 0.7968, 0.6943], ["O", 0.6811, 0.1128, 0.8095], ["N", 0.8856, 0.265, 0.735], ["Si", 0.5302, 0.7995, 0.7719], ["Si", 0.844, 0.6073, 0.7057], ["Mg", 0.5896, 0.6165, 0.6664], ["O", 0.6793, 0.8086, 0.6387], ["Si", 0.6421, 0.2376, 0.8141], ["Si", 0.6732, 0.6443, 0.9399], ["O", 0.3912, 0.4343, 0.8121], ["Si", 0.0282, 0.7888, 0.8787], ["Mg", 0.3225, 0.5276, 0.9462], ["Mg", 0.2466, 0.7218, 0.7785], ["O", 0.5077, 0.587, 0.8631], ["Mg", 0.4727, 0.4411, 0.8917], ["O", 0.7138, 0.7479, 0.9122], ["Mg", 0.031, 0.7619, 0.8167], ["N", 0.0637, 0.0009, 0.953], ["O", 0.3873, 0.1497, 0.6336], ["N", 0.3407, 0.1868, 0.9571], ["O", 0.118, 0.9573, 0.8707], ["Mg", 0.3296, 0.6214, 0.7113], ["O", 0.6681, 0.2294, 0.6891], ["O", 0.844, 0.2159, 0.9587], ["O", 0.3836, 0.5147, 0.6826], ["O", 0.1392, 0.1926, 0.7864], ["Si", 0.8682, 0.5272, 0.6466], ["O", 0.0265, 0.018, 0.6353], ["O", 0.4685, 0.4697, 0.6372], ["Si", 0.0995, 0.0934, 0.8739], ["O", 0.9067, 0.7289, 0.7815], ["O", 0.2689, 0.7012, 0.6793], ["O", 0.6705, 0.5778, 0.8225], ["O", 0.4397, 0.4489, 0.9676], ["N", 0.9215, 0.5609, 0.681], ["O", 0.9847, 0.5523, 0.8299], ["O", 0.3619, 0.547, 0.9055], ["Mg", 0.7674, 0.5279, 0.7702], ["O", 0.9305, 0.9974, 0.8862], ["Mg", 0.9738, 0.4891, 0.7376], ["O", 0.5365, 0.9098, 0.6647], ["O", 0.3273, 0.6883, 0.9646], ["O", 0.3934, 0.8171, 0.9178], ["Mg", 0.7057, 0.7259, 0.8542], ["O", 0.8502, 0.6648, 0.6353], ["O", 0.2188, 0.4874, 0.8566], ["O", 0.4042, 0.7126, 0.7488], ["N", 0.1366, 0.3585, 0.9588], ["O", 0.1273, 0.9663, 0.8099], ["O", 0.3062, 0.9437, 0.6744], ["O", 0.1868, 0.3667, 0.6367], ["Mg", 0.3039, 0.9744, 0.7995], ["Si", 0.0384, 0.3095, 0.7186], ["Mg", 0.9632, 0.9939, 0.7101], ["O", 0.6245, 0.33, 0.965], ["O", 0.7492, 0.6681, 0.6916], ["Mg", 0.7988, 0.168, 0.6964], ["O", 0.8113, 0.6675, 0.959], ["O", 0.8793, 0.1779, 0.8648], ["O", 0.5692, 0.4632, 0.7718], ["O", 0.6798, 0.9306, 0.7613], ["Si", 0.3674, 0.8439, 0.9505], ["N", 0.5222, 0.9791, 0.9609], ["Si", 0.3633, 0.8472, 0.6606], ["Mg", 0.3333, 0.8989, 0.8882], ["O", 0.5859, 0.698, 0.7873], ["O", 0.1901, 0.8557, 0.7636], ["N", 0.5925, 0.4737, 0.9265], ["Si", 0.2285, 0.0117, 0.9446], ["Si", 0.3213, 0.396, 0.6567], ["Si", 0.9904, 0.3639, 0.9466], ["N", 0.1444, 0.1799, 0.8419], ["Mg", 0.3803, 0.2615, 0.8337], ["Mg", 0.8901, 0.8405, 0.6593], ["Mg", 0.9941, 0.1603, 0.6555], ["Mg", 0.5264, 0.9161, 0.8371], ["Si", 0.7969, 0.025, 0.8791], ["O", 0.7053, 0.3915, 0.6371], ["O", 0.9046, 0.0025, 0.8103], ["O", 0.0012, 0.2958, 0.6831], ["Si", 0.0306, 0.8164, 0.7558], ["O", 0.6827, 0.3008, 0.8486], ["O", 0.142, 0.7402, 0.8771], ["N", 0.8177, 0.9935, 0.6826], ["Si", 0.5459, 0.5391, 0.7993], ["N", 0.9797, 0.6983, 0.7287], ["O", 0.2203, 0.7867, 0.8167], ["O", 0.0534, 0.9213, 0.6846], ["Mg", 0.0312, 0.6948, 0.9428], ["Mg", 0.4734, 0.2562, 0.7685], ["Mg", 0.9116, 0.8892, 0.923], ["O", 0.9828, 0.3626, 0.9128], ["Mg", 0.1575, 0.2069, 0.9395], ["Mg", 0.723, 0.1402, 0.7616], ["N", 0.3353, 0.8282, 0.624]]}, "definitions": "The barrier for holes is the channel's valence edge less the insulator's, and that for electrons is the insulator's conduction edge less the channel's. By our own rule, the glass's valence edge passes over one filled level for every 20 anions, which in oxides usually puts it 0.2 to 0.7 eV under the highest, and with nitrogen can put it further. Its conduction edge passes over up to as many empty levels that are spread over fewer than ten atoms.", "run_times": ["r²SCAN and HSE06 on the channel's crystal (4 atoms): 11 s on 16 vCPUs (Intel Xeon).", "melt, quench and vibrations of the glass with PET-MAD, 6 runs (125 atoms): 2,626 to 3,524 s each on 4 vCPUs (AMD EPYC).", "r²SCAN relaxation of the glass in the DFT code, 6 runs (125 atoms): 134 to 455 s each on 16 vCPUs (AMD EPYC, Intel Xeon).", "levels of the glass in the DFT code, once with HSE06 and twice with dielectric-dependent PBE0, 6 runs (125 atoms): 234 to 472 s each on 16 vCPUs (AMD EPYC, Intel Xeon).", "melt and quench of the insulator on the channel with PET-MAD, 10 runs (312 atoms): 884 to 1,759 s each on 16 vCPUs (AMD EPYC, Intel Xeon).", "r²SCAN relaxation of the stack in the DFT code, 10 runs (402 atoms): 502 to 1,183 s each on 16 vCPUs (AMD EPYC, Intel Xeon)."]}